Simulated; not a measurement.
{"formula": "PbSF", "space_group": "Cmce", "property": "relaxed structure and formation energy", "method": {"name": "r²SCAN+rVV10", "program": "our DFT code", "known_error": "On layered crystals in our tests, it missed measured formation enthalpies by 0.08 eV per atom and volumes by 1.9% on average; but in 131 F-rich crystals, r²SCAN+rVV10, mostly without a U, made every volume smaller than the measured one, by 6% on average. Its competing phases and elements may have used any of our builds. Put on one zero, their energies agreed within 0.13 meV per atom in nine of ten, but about one magnetic run in fifty ended in another state."}, "notes": ["A learned potential took the relaxation's first steps, and DFT finished it. No distortion of lower symmetry was looked for, except any that an order of spins or orbitals brings, so the crystal may be unstable against one.", "The values with spin–orbit coupling rest on a further run, with no atom moved. All the others leave it out. In our tests on four compounds of Pb, formation energies lay 0.12 eV per atom below measured enthalpies on average without the coupling, and 0.03 below with it.", "The hull is built from a list of measured and predicted phases of these elements, in the same method. Most of those were relaxed by a learned potential and then loosely by DFT, which in a few left the potential's cell as it was.", "Without spin–orbit coupling, which lowers free atoms of Tl, Pb, Bi and Po, the cohesive energy is too high.", "The formation energy is relative to fcc Pb, orthorhombic S₈ and F₂ molecules.", "Our list of phases has no other structure of this formula, so none was compared.", "Without spin–orbit coupling, the gap in r²SCAN+rVV10 of a compound of Pb, Bi or Po can be far wider than the real one, as it is in PbTe and Bi₂Te₃.", "With spin–orbit coupling a gap in r²SCAN+rVV10 is usually too narrow, so it needn't be nearer the real one than the gap without."], "structure": {"cell": {"a": 13.258, "b": 6.067, "c": 6.041}, "sites": [["Pb", "8d", 0.1446, 0, 0], ["S", "8f", 0, 0.1213, 0.3782], ["F", "8e", 0.25, 0.2593, 0.25]], "relaxed_in": "r²SCAN+rVV10", "before_relaxation": {"source": "a calculated one from the Alexandria database", "space_group": "Cmce", "cell": {"a": 13.566, "b": 6.128, "c": 6.101}, "sites": [["Pb", "8d", 0.1434, 0, 0], ["S", "8f", 0, 0.1206, 0.379], ["F", "8e", 0.25, 0.2601, 0.25]]}}, "values": {"formation_energy_eV_per_atom": -1.481, "energy_above_hull_meV_per_atom": 38, "cohesive_energy_eV_per_atom": 3.84, "band_gap_eV": 1.31, "gap_is_direct": false, "least_direct_gap_eV": 1.84, "density_g_per_cm3": 7.06, "volume_Å3_per_atom": 20.25, "magnetic_order": "none", "formation_energy_with_spin_orbit_eV_per_atom": -1.376, "band_gap_with_spin_orbit_eV": 1.07, "least_direct_gap_with_spin_orbit_eV": 1.47, "dimensions_of_bonding": 2, "is_polar": false, "nearest_neighbours_Å": {"S–S": 2.08, "Pb–F": 2.52}, "neighbours": {"Pb": "4 F (2 at 2.52 and 2 at 2.59 Å) and 4 S (2 at 3.07 and 2 at 3.08 Å)", "S": "1 S at 2.08 Å and 4 Pb (2 at 3.07 and 2 at 3.08 Å)", "F": "4 Pb (2 at 2.52 and 2 at 2.59 Å)"}, "shortest_distances_of_other_pairs_Å": {"Pb–Pb": 3.83}, "lowest_mixture_of_other_formulas": [{"formula": "PbF2", "space_group": "Pnma", "share_of_atoms": 0.5, "formation_energy_eV_per_atom": -2.591, "structure_is_from": "the Materials Project"}, {"formula": "PbS", "space_group": "Fm-3m", "share_of_atoms": 0.333, "formation_energy_eV_per_atom": -0.671, "structure_is_from": "the Materials Project"}, {"formula": "S", "share_of_atoms": 0.167}], "energy_above_that_mixture_meV_per_atom": 38}, "repeats": [{"of": "relaxation and ground state", "report": ["VASP relaxed PbSF again in r²SCAN+rVV10, from our DFT code's structure but with its own starting spins, with VASP's own PAW files and energies of the elements. Our DFT code's values are in brackets.", "It has space group Cmce, with a = 13.265 Å (13.258 Å), b = 6.073 Å (6.067 Å), c = 6.045 Å (6.041 Å), and no atom shifted by more than 0.002 Å within the cell.", "Formation energy: −1.486 eV per atom (−1.481).", "Volume: 20.29 Å³ per atom (20.25).", "Gap: 1.31 eV (1.31)."], "run_times": {"this_calculation": ["The learned potential PET-OMat, finite-difference Hessian to precondition DFT's relaxation, 2 runs (12 atoms): 10 to 12 s each on 4 vCPUs."]}}], "notes_on_the_results": {"notes": ["Through its 4 S and 4 F, Pb shares a face with 1 Pb, edges with 8 Pb, and corners with 4 Pb.", "The strongest bonds, judged by their lengths, form layers and separate S₂ groups, and the shortest contact between those is Pb–S at 3.07 Å.", "No moments survive from a start with parallel spins.", "The band gap is indirect, from the zone-boundary point k = (1, 0, 0) to a point near k = (0, 0.21, 0.2). The least direct gap lies at a point near k = (0.02, 0.12, 0.12). Here k is in the reciprocal axes of the conventional cell."]}, "run_times": {"relaxation_and_ground_state": ["The learned potential PET-MAD, first guess at the structure, which DFT may not use (12 atoms): 11 s on 4 vCPUs (Intel Xeon).", "Our DFT code, r²SCAN+rVV10 single point, 2 runs (12 atoms, 36 k-points): 8 s and 12 s (spin-polarised) on 4 vCPUs (Intel Xeon).", "Our DFT code, r²SCAN+rVV10 relaxation (12 atoms, 36 k-points, 6 steps): 15 s on 4 vCPUs (Intel Xeon).", "Our DFT code, r²SCAN+rVV10 relaxation (12 atoms, 144 k-points, 2 steps): 10 s on 16 vCPUs (Intel Xeon).", "Our DFT code, r²SCAN+rVV10 single point with band energies (12 atoms, 36 k-points, bands at 64 k-points): 8 s on 16 vCPUs (Intel Xeon).", "Our DFT code, r²SCAN+rVV10 single point with band energies, 4 runs (12 atoms, 36 k-points): from 11 s to 12 s (both of those: bands at 15 k-points) on 4 vCPUs (Intel Xeon), summing to 47 s.", "Our DFT code, r²SCAN+rVV10+SOC single point with band energies, 2 runs (12 atoms, 36 k-points): 10 s (bands at 13 k-points) and 31 s (with a search for the band edges over many further k-points) on 16 vCPUs (Intel Xeon).", "Together these used 22 vCPU-minutes."]}}